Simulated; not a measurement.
{"formula": "Sr3Tl5", "space_group": "Cmcm", "property": "orbital make-up of the electronic states", "method": {"name": "r²SCAN, with Löwdin's projections of the states", "program": "our DFT code", "known_error": "In our tests on 61 crystals, our DFT code and VASP agreed within 0.05 eV on a centre and 1 point on a share nine times in ten, but another choice of orbitals often changes a share by 10 to 60% of itself, and typically moves a centre by 0.1 eV, or by 0.3 for an early metal's d and 0.7 for a metal's p."}, "notes": ["Our DFT code projects the states on free atoms' orbitals, made orthogonal by Löwdin's method, and our own script averages over energy, so counts and shares are approximate.", "A shell's centre is the mean energy of the middle 80% of its filled states, over all its element's atoms, and its marks are the means around their 10% and 90% points. Its count includes its share of the bonds, so a formally empty shell has one too.", "Energies are from the Fermi level, and states are counted down to −17 eV. A shell may have gaps between its marks, so its centre is a mean and needn't be a level. Weight in a distant band can pull a mark far out, and the centre too.", "Densities of states are of both spins, and are converged to about 5%, except beside narrow peaks and in dips. Those at the Fermi level are averaged over about 0.1 eV, so beside a steep edge they take in its tail.", "The rest of the states lies in shells that aren't named, such as most elements' outer s, or in no orbital, as between the atoms. Most metals' empty p shells aren't projected on, so their neighbours' counts and shares take in part of that weight.", "The empty d shell of Sr is projected on for the shares, and not for the counts.", "The d shell of Sr is wide enough to take in part of the neighbours' states, so its weight at the Fermi level can be too high.", "These states are calculated without spin–orbit coupling, which would split Tl 6p."], "structure": {"cell": {"a": 10.666, "b": 8.729, "c": 11.117}, "sites": [["Sr", "4c", 0, 0.1108, 0.25], ["Sr", "8e", 0.2917, 0, 0], ["Tl", "4c", 0, 0.497, 0.25], ["Tl", "8f", 0, 0.1949, 0.5456], ["Tl", "8g", 0.2029, 0.7718, 0.25]], "relaxed_in": "r²SCAN", "starting_structure": "a calculated one from the Materials Project"}, "values": {"filled_shells": {"Tl 6s": {"electrons_per_atom": 1.6, "centre_eV": -6.32, "lower_mark_eV": -8.6, "upper_mark_eV": -3.6}, "Tl 6p": {"electrons_per_atom": 2.3, "centre_eV": -1.77, "lower_mark_eV": -6.6, "upper_mark_eV": -0.3}}, "states_at_the_fermi_level_per_eV_per_atom": 0.5, "mean_states_per_eV_per_atom_in_ranges_from_the_fermi_level": {"−1.5 to 0 eV": 0.62, "−0.3 to 0 eV": 0.48, "0 to 0.3 eV": 0.55, "0 to 1.5 eV": 0.52}, "shares_at_the_fermi_level_percent": {"Tl 6p": 59, "Sr 4d": 31, "Tl 6s": 5, "the rest": 4}, "states_at_the_fermi_level_per_eV_per_atom_of_its_element": {"Sr 4d": 0.41, "Tl 6s": 0.043, "Tl 6p": 0.47}}, "ground_state": {"method": "r²SCAN", "program": "our DFT code", "energy_above_hull_meV_per_atom": 22, "magnetic_order": "none"}, "notes_on_the_results": {"notes": ["Within 1.5 eV of the Fermi level the density of states, per eV and atom and averaged over about 0.1 eV, is highest (0.80) at −0.80 eV. Within 1.5 eV of the Fermi level it is lowest (0.42) at +1.45 eV."]}, "run_times": {"this_property": ["Our DFT code, r²SCAN single point with density of states, 2 runs (16 atoms, 144 k-points, 600-point k-mesh for the density of states): 61 to 64 s each on 16 vCPUs (AMD EPYC).", "Of these, the runs added for the analysis of the shells (methods run: r²SCAN) used 16 vCPU-minutes.", "Of these, the runs added for the analysis of the Fermi level (methods run: r²SCAN) used 17 vCPU-minutes.", "A calculation may also rest on runs that weren't added for it."]}}